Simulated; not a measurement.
{"formula": "NbMo2B4", "space_group": "Immm", "property": "relaxed structure and formation energy", "method": {"name": "r²SCAN", "program": "dft", "known_error": "On alloys and other crystals with few anions or none in our tests, it missed measured formation enthalpies by 0.05 eV per atom and volumes by 1.5% on average. Its competing phases and elements may have used any of our builds. Put on one zero, their energies agreed within 0.13 meV per atom in nine of ten, but about one magnetic run in fifty ended in another state."}, "notes": ["A learned potential took the relaxation's first steps, and DFT finished it. No distortion of lower symmetry was looked for, except any that an order of spins or orbitals brings, so the crystal may be unstable against one.", "The hull is built from a list of measured and predicted phases of these elements, in the same method. Most of those were relaxed by a learned potential and then loosely by DFT, which in a few left the potential's cell as it was.", "In our tests the cohesive energies of 22 transition metals missed by 0.4 eV per atom on average, and a compound carries its elements' errors in proportion.", "The states at the Fermi level are averaged over about 0.1 eV.", "A label such as B1 counts that element's sites, in the structure's order.", "The formation energy is relative to bcc Nb, bcc Mo and α-rhombohedral B.", "Our list of phases has no other structure of this formula, so none was compared."], "values": {"formation_energy_eV_per_atom": -0.619, "energy_above_hull_meV_per_atom": 9, "cohesive_energy_eV_per_atom": 6.68, "band_gap_eV": 0.0, "states_at_fermi_level_per_eV_per_atom": 0.34, "unenhanced_sommerfeld_coefficient_mJ_per_K2_per_mol_of_atoms": 0.81, "density_g_per_cm3": 7.92, "volume_Å3_per_atom": 9.83, "magnetic_order": "none", "dimensions_of_bonding": 3, "is_polar": false, "nearest_neighbours_Å": {"B–B": 1.82, "Mo–B": 2.31, "Nb–B": 2.41}, "neighbours": {"Nb": "12 B (8 at 2.41 and 4 at 2.46 Å), 4 Mo at 3.01 Å and 4 Nb (2 at 3.09 and 2 at 3.20 Å)", "Mo": "7 B (2 at 2.31, 4 at 2.33 and 1 at 2.50 Å), 8 Mo (4 at 2.85, 2 at 3.09 and 2 at 3.20 Å) and 2 Nb at 3.01 Å", "B1": "3 B (2 at 1.82 and 1 at 1.84 Å), 2 Mo at 2.31 Å and 4 Nb at 2.41 Å", "B2": "2 B at 1.82 Å (116° apart), 5 Mo (4 at 2.33 and 1 at 2.50 Å) and 2 Nb at 2.46 Å"}, "lowest_mixture_of_other_formulas": [{"formula": "NbMoB3", "space_group": "Cmcm", "share_of_atoms": 0.714, "formation_energy_eV_per_atom": -0.67, "structure_is_from": "Alexandria"}, {"formula": "MoB", "space_group": "I4_1/amd", "share_of_atoms": 0.286, "formation_energy_eV_per_atom": -0.525, "structure_is_from": "the Materials Project"}], "energy_above_that_mixture_meV_per_atom": 9}, "structure": {"cell": {"a": 3.092, "b": 3.197, "c": 13.919}, "sites": [["Nb", "2a", 0, 0, 0], ["Mo", "4j", 0.5, 0, 0.1857], ["B", "4i", 0, 0, 0.434], ["B", "4j", 0.5, 0, 0.3652]], "relaxed_in": "r²SCAN", "before_relaxation": {"source": "a calculated one, made by putting other elements into a structure from the Materials Project or the Crystallography Open Database and relaxing it with the learned potential PET-OMat", "space_group": "Immm", "cell": {"a": 3.109, "b": 3.234, "c": 13.86}, "sites": [["Nb", "2a", 0, 0, 0], ["Mo", "4j", 0.5, 0, 0.186], ["B", "4i", 0, 0, 0.4337], ["B", "4j", 0.5, 0, 0.3641]]}}, "notes_on_the_results": {"notes": ["The relaxed crystal is itself among the listed phases, one from Alexandria.", "No lower state came from starting with parallel or opposed spins."]}, "run_times": {"relaxation_and_ground_state": ["The learned potential PET-MAD, first guess at the structure, which DFT may not use (7 atoms): 15 s on 4 vCPUs (AMD EPYC).", "r²SCAN single point, 9 runs: from 6 s (7 atoms, 512 k-points, light settings) to 20 s (14 atoms, 256 k-points, spin-polarised, light settings) on 4 vCPUs (AMD EPYC), summing to 99 s.", "r²SCAN single point, 3 runs (14 atoms, spin-polarised, light settings): from 10 s (288 k-points) to 11 s (256 k-points) on 16 vCPUs (AMD EPYC), summing to 31 s.", "r²SCAN relaxation, 2 runs (7 atoms): 8 s (576 k-points, 6 steps) and 10 s (1,280 k-points, 4 steps) on 16 vCPUs (AMD EPYC).", "r²SCAN single point with band energies (7 atoms, 675 k-points, bands at 512 k-points): 7 s on 16 vCPUs (AMD EPYC).", "Together these used 23 vCPU-minutes."]}}